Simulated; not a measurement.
{"formula": "VCuAu", "space_group": "P4/nmm", "property": "relaxed structure and formation energy", "method": {"name": "r²SCAN", "program": "our DFT code", "known_error": "On magnetic metals in our tests, it missed measured formation enthalpies by 0.08 eV per atom and volumes by 2% on average. Its competing phases and elements may have used any of our builds. Put on one zero, their energies agreed within 0.13 meV per atom in nine of ten, but about one magnetic run in fifty ended in another state."}, "notes": ["A learned potential took the relaxation's first steps, and DFT finished it. No distortion of lower symmetry was looked for, except any that an order of spins or orbitals brings, so the crystal may be unstable against one.", "The values with spin–orbit coupling rest on a further run, with no atom moved and the spins started along c. All the others leave it out. In our tests on six compounds, our DFT code and VASP differed by 0.01 eV per atom on average in the coupling's effect on the formation energy.", "The hull is built from a list of measured and predicted phases of these elements, in the same method. Most of those were relaxed by a learned potential and then loosely by DFT, which in a few left the potential's cell as it was.", "In our tests the cohesive energies of 22 transition metals missed by 0.4 eV per atom on average, and a compound carries its elements' errors in proportion.", "The states at the Fermi level are averaged over about 0.1 eV.", "The formation energy is relative to bcc V, fcc Cu and fcc Au.", "Our list of phases has no other structure of this formula, so none was compared."], "caution": "Some of these results are doubtful; see the notes after them.", "values": {"formation_energy_eV_per_atom": -0.019, "energy_above_hull_meV_per_atom": 80, "cohesive_energy_eV_per_atom": 4.02, "band_gap_eV": 0.0, "states_at_fermi_level_per_eV_per_atom": 0.52, "unenhanced_sommerfeld_coefficient_mJ_per_K2_per_mol_of_atoms": 1.23, "density_g_per_cm3": 12.06, "volume_Å3_per_atom": 14.3, "magnetic_order": "antiferromagnetic", "kind_of_order_is_decided_in_this_method": true, "net_moment_μB_per_formula_unit": 0.0, "formation_energy_with_spin_orbit_eV_per_atom": -0.039, "band_gap_with_spin_orbit_eV": 0.0, "states_at_fermi_level_with_spin_orbit_per_eV_per_atom": 0.5, "dimensions_of_bonding": 3, "is_polar": false, "nearest_neighbours_Å": {"Cu–Cu": 2.49, "Au–Au": 2.71, "V–V": 2.71}, "neighbours": {"V": "8 V (4 at 2.71 and 4 at 2.77 Å) and 4 Au at 2.83 Å [cuboctahedron]", "Cu": "8 Cu (4 at 2.49 and 4 at 2.71 Å) and 4 Au at 2.75 Å [cuboctahedron]", "Au": "4 Au at 2.71 Å, 4 Cu at 2.75 Å and 4 V at 2.83 Å [cuboctahedron]"}, "lowest_mixture_of_other_formulas": [{"formula": "VAu2", "space_group": "Immm", "share_of_atoms": 0.4, "formation_energy_eV_per_atom": -0.168, "structure_is_from": "the Materials Project"}, {"formula": "Cu", "share_of_atoms": 0.333}, {"formula": "V3Au", "space_group": "Pm-3n", "share_of_atoms": 0.267, "formation_energy_eV_per_atom": -0.121, "structure_is_from": "the Materials Project"}], "energy_above_that_mixture_meV_per_atom": 80}, "structure": {"origin_choice": 2, "cell": {"a": 2.708, "c": 11.702}, "sites": [["V", "2c", 0.25, 0.25, 0.0857], ["Cu", "2c", 0.25, 0.25, 0.4317], ["Au", "2c", 0.25, 0.25, 0.7366]], "relaxed_in": "r²SCAN", "before_relaxation": {"source": "a calculated one from the Alexandria database", "space_group": "P4/nmm", "origin_choice": 2, "cell": {"a": 2.714, "c": 11.836}, "sites": [["V", "2c", 0.25, 0.25, 0.0836], ["Cu", "2c", 0.25, 0.25, 0.4297], ["Au", "2c", 0.25, 0.25, 0.7411]]}}, "notes_on_the_results": {"notes": ["Only some starts reach its moments, and DFT often gives such a metal moments that the real one lacks, so this one's may not be real.", "In its magnetic order, a distortion strains the crystal by up to 0.5%, which is averaged out in the structure that is given."]}, "run_times": {"relaxation_and_ground_state": ["The learned potential PET-OMat, first guess at the structure, which DFT may not use (6 atoms): 10 s on 4 vCPUs (AMD EPYC).", "Our DFT code, r²SCAN single point, 11 runs: from 5 s (6 atoms, 512 k-points, light settings) to 35 s (12 atoms, 256 k-points, spin-polarised, light settings) on 4 vCPUs, summing to 2.6 min.", "Our DFT code, r²SCAN single point, 3 runs (12 atoms, spin-polarised): from 9 s to 20 s (both of those: 256 k-points, light settings) on 16 vCPUs (AMD EPYC), summing to 44 s.", "Our DFT code, r²SCAN relaxation, 4 runs: from 7 s (6 atoms, 484 k-points, spin-polarised, 6 steps) to 22 s (12 atoms, 256 k-points, spin-polarised, 6 steps) on 16 vCPUs, summing to 47 s.", "Our DFT code, r²SCAN relaxation (6 atoms, 484 k-points, 7 steps): 22 s on 4 vCPUs (Intel Xeon).", "Our DFT code, r²SCAN single point with band energies (12 atoms, 486 k-points, bands at 219 k-points, spin-polarised): 40 s on 16 vCPUs (Intel Xeon).", "Our DFT code, r²SCAN single point with density of states (12 atoms, 120 k-points, 960-point k-mesh for the density of states, spin-polarised): 20 s on 16 vCPUs (AMD EPYC).", "Our DFT code, r²SCAN+SOC single point with density of states (12 atoms, 120 k-points, 960-point k-mesh for the density of states): 65 s on 16 vCPUs (AMD EPYC).", "Together these used 70 vCPU-minutes."]}}